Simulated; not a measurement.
{"formula": "Cs3Al2Sb3", "space_group": "P2_1/m", "property": "point defect", "of": {"defect": "Cs vacancy", "site": ["Cs", "2e", 0.3499, 0.25, 0.9416]}, "method": {"name": "r²SCAN+rVV10 supercell at one k-point, searched from several starting structures in PBEsol, corrected for its size, and set against HSE06's band edges", "program": "VASP 6.6.1, with our DFT code for the band edges and the permittivity, and pydefect 0.10.1 for the correction"}, "notes": ["The remaining notes are on the crystal's structure and ground state.", "Without spin–orbit coupling, a narrow gap in r²SCAN+rVV10 of a compound of Sb, Te, Hg or Tl can be too wide as well as too narrow."], "structure": {"cell": {"a": 8.562, "b": 6.374, "c": 11.609, "beta": 109.52}, "sites": [["Cs", "2e", 0.0352, 0.25, 0.1455], ["Cs", "2e", 0.3499, 0.25, 0.9416], ["Cs", "2e", 0.9632, 0.25, 0.5973], ["Al", "4f", 0.4886, 0.4992, 0.3476], ["Sb", "2e", 0.3171, 0.25, 0.4629], ["Sb", "2e", 0.6812, 0.25, 0.2682], ["Sb", "2e", 0.718, 0.25, 0.8219]], "relaxed_in": "r²SCAN+rVV10", "starting_structure": "a guess, made by putting other elements into another crystal's structure, and relaxing or resizing it with learned potentials"}, "values": {"host_band_gap_eV": 1.26, "stable_charges": [0, -1], "transition_levels": [{"charges": "0/-1", "above_valence_band_eV": 0.09, "below_conduction_band_eV": 1.17, "kind": "shallow acceptor"}], "formation_energy_with_fermi_level_at_valence_band_top_eV": {"0": 1.03, "-1": 1.11}, "formation_energy_with_fermi_level_in_mid_gap_eV": 0.48, "growth_for_these_energies": {"favours_the_defect": "most", "chemical_potentials_from_elements_at_0_K_eV": {"Cs": -1.18}, "in_equilibrium_with": ["solid AlSb from the Materials Project", "solid CsAlSb₄ (structure by analogy)"]}, "opposite_growth": {"chemical_potentials_from_elements_at_0_K_eV": {"Cs": -0.59}, "in_equilibrium_with": ["elemental Al", "solid Cs₆AlSb₃"], "adds_to_formation_energy_eV": 0.59}}, "ground_state": {"method": "r²SCAN+rVV10", "program": "our DFT code", "energy_above_hull_meV_per_atom": 0, "magnetic_order": "none"}, "notes_on_the_results": {"notes": ["Charges from +1 to −1 were calculated, in a supercell of 48 atoms whose images lie 10.7 Å apart. There, at one mean-value k-point, away from Γ, VASP relaxed seven defect structures with PBEsol, and then, with r²SCAN+rVV10, the best at each charge that the defect held. A relaxation stops, often at its first step in the second functional, once it is predicted to gain under 4 meV more in the first or 8 meV in the second, and that gain is counted. One that runs out of steps may have up to 50 meV left. The size correction (after Kumagai and Oba) uses a static permittivity of 9.7 to 15.3 by axis. Of three sites it is on the one that is lowest at a charge of −1, by 0.11 and 0.34 eV in PBEsol. Its other charges were started only there, and on another site its levels may differ.", "Aligned by the mean electrostatic potential, HSE06's valence-band top lies 0.21 eV below r²SCAN+rVV10's, and its conduction-band bottom 0.07 eV above r²SCAN+rVV10's, whose gap is 0.98 eV with the supercell's settings. These values leave out spin–orbit coupling, which narrows the ground state's gap by 0.02 eV. Unless it is said below, a deep level stays put while those edges move, so its depth changes by that edge's shift.", "The level (0/−1) is shallow: no deeper state of its hole was found by a search that began in PBEsol, and a hydrogen-like model with a calculated band mass of 0.93 free-electron masses binds it by roughly 0.085 eV.", "At a charge of −1, its 6 nearest Sb (at first 3.85 to 4.37 Å away) move about 0.1 Å outwards, its 6 nearest Cs (at first 4.03 to 4.45 Å away) move by 0.1 to 0.7 Å inwards, and its 2 nearest Al (at first 4.34 Å away) move by under 0.05 Å on average.", "With the Fermi level less than 0.15 eV below the conduction-band bottom its energy is below zero, so it would form until it had pushed the Fermi level back."], "on_the_method": {"known_error": "This sort of defect wasn't checked systematically, but donors' levels deeper than 0.1 eV were 0.4 eV from measured ones on average, and anion vacancies' 0.6 eV; formation energies were 0.5 eV off for Schottky and Frenkel pairs, nearly all in halides, and a like calculation of neutral oxygen vacancies was 0.8 eV off."}}, "run_times": {"this_property": ["Our DFT code, r²SCAN single point (16 atoms, 18 k-points): 5 s on 4 vCPUs (AMD EPYC).", "Our DFT code, r²SCAN single point (16 atoms, 72 k-points): 6 s on 16 vCPUs (AMD EPYC).", "Our DFT code, r²SCAN single point with band energies, 2 runs (16 atoms, 18 k-points): 6 s (bands at 27 k-points) and 8 s (bands at 56 k-points) on 16 vCPUs (AMD EPYC).", "Our DFT code, r²SCAN single point with band energies (16 atoms, 36 k-points, bands at 4 k-points): 10 s on 4 vCPUs (AMD EPYC).", "Our DFT code, HSE06 single point with band energies (16 atoms, 24 k-points, bands at 4 k-points): 1.8 min on 32 vCPUs (AMD EPYC).", "Our DFT code, r²SCAN DFPT Γ-point phonons, permittivity and Born charges with their ground state (16 atoms, 36 k-points, further k-points of its own for the field's response): 71 s on 16 vCPUs (AMD EPYC).", "pydefect, finite-size charge corrections, 8 runs: 2 to 3 s each on 4 vCPUs (AMD EPYC), summing to 18 s.", "Its runs, timed or not, include those on the perfect crystal, and any on an element, but not those behind its hull of competing phases."]}}